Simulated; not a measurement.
{"formula": "Na2CeYTe4", "space_group": "P2/m", "property": "electric field gradients and quadrupole couplings", "method": {"name": "r²SCAN+rVV10", "program": "dft", "known_error": "In our tests on 74 crystals, none a known magnet or with a U, 83 quadrupole couplings lay typically 10% from the measured ones, but small ones can be far off, and in four salts with nearly degenerate d orbitals Fe's Mössbauer splittings were mostly 1.6 to 3 times too large."}, "notes": ["The gradients are for atoms at rest. Vzz is the tensor's principal value of largest size. A coupling is the size of eQVzz/h, for the isotope's tabulated quadrupole moment Q (Stone, IAEA, INDC(NDS)-0833, 2021). A site's number counts its element's sites in the structure's order.", "Spin–orbit coupling is left out, which can move the gradients at and beside Ce and Te. In our tests it moved some heavy elements' by next to nothing, and Bi's in Bi₂Se₃ by over half.", "The gradients are those of the magnetic state, whose order, uneven filling of the orbitals or slight distortion can give a site a gradient or an asymmetry that the structure's symmetry forbids. Where it makes a site's atoms differ, the largest is given. An NQR line leaves out the hyperfine field of that order, which would split it.", "The remaining notes are on the crystal's structure and ground state.", "r²SCAN leaves the 4f electron of trivalent Ce at the Fermi level, which can make an insulator a metal. A partly filled 4f shell has several states in r²SCAN, and a calculation can end in one that is up to 0.1 eV per atom above the lowest.", "r²SCAN+rVV10 can choose the wrong magnetic order, or give one to a crystal that really has none."], "caution": "Some of these results are doubtful; see the notes after them.", "structure": {"cell": {"a": 7.775, "b": 4.485, "c": 7.853, "beta": 109.22}, "sites": [["Na", "1a", 0, 0, 0], ["Na", "1e", 0.5, 0.5, 0], ["Ce", "1f", 0, 0.5, 0.5], ["Y", "1g", 0.5, 0, 0.5], ["Te", "2m", 0.2554, 0, 0.7417], ["Te", "2n", 0.2619, 0.5, 0.2626]], "relaxed_in": "r²SCAN+rVV10", "starting_structure": "a calculated one from the Alexandria database"}, "values": {"sites": {"Na1": {"Vzz_1e21_V_per_m2": -0.029, "asymmetry": 0.48, "Vzz_axis": "at 47° to its shortest bond (to Te)", "isotope": "23Na", "quadrupole_coupling_size_MHz": 0.072, "highest_NQR_line_MHz": 0.037}, "Na2": {"Vzz_1e21_V_per_m2": -0.04, "asymmetry": 0.01, "Vzz_axis": "at 43° to its shortest bond (to Te)", "isotope": "23Na", "quadrupole_coupling_size_MHz": 0.102, "highest_NQR_line_MHz": 0.051}, "Ce": {"Vzz_1e21_V_per_m2": null}, "Y": {"Vzz_1e21_V_per_m2": -0.37, "asymmetry": 0.94}, "Te1": {"Vzz_1e21_V_per_m2": 4.57, "asymmetry": 0.26}, "Te2": {"Vzz_1e21_V_per_m2": -4.7, "asymmetry": 0.39}}}, "ground_state": {"method": "r²SCAN+rVV10", "program": "dft", "energy_above_hull_meV_per_atom": 4, "magnetic_order": "antiferromagnetic", "kind_of_order_is_decided_in_this_method": false}, "notes_on_the_results": {"notes": ["In 10²¹ V/m², Vzz comes out as +0.95 (asymmetry 0.35) at Ce. That isn't given as a value, since the f shell may be partly filled, and this calculation can't be relied on for which of its orbitals are filled.", "Where the asymmetry is near 1, Vzz's sign and axis say little.", "The remaining notes are on the crystal's structure and ground state.", "The magnetic order is undecided, since the lowest states are too close to rank with confidence.", "The gap depends on the order: in r²SCAN+rVV10 and on the same k-points, another state, with a net moment of 1.0 μB per formula unit, has a gap that is 0.06 eV narrower.", "Beside the open 4f shell of trivalent Ce, the gap in r²SCAN+rVV10 usually opens at the 4f levels, and one of this size was typically a third of HSE06's in our tests."]}, "run_times": {"this_property": ["r²SCAN+rVV10 single point with electric field gradients (16 atoms, 72 k-points, spin-polarised): 2.0 min on 16 vCPUs (Intel Xeon)."]}}